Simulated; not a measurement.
{"formula": "Ag3Cu3P2S8", "space_group": "P1", "property": "point defect", "of": {"defect": "S vacancy", "site": ["S", "1a", 0.4005, 0.5022, 0.7772]}, "method": {"name": "HSE06 supercell at one k-point, with the atoms held where r²SCAN left them after a search in PBEsol, and corrected for its size", "program": "VASP 6.6.1, with our DFT code for the band gap and the permittivities, and pydefect 0.10.1 for the correction", "known_error": "Seven anion vacancies' levels were 0.5 eV from measured ones on average."}, "notes": ["VASP then ran HSE06 on one of the defect's structures and on the perfect cell, with the atoms held. Those are the states that were stable in r²SCAN or might become so, and the hybrid hasn't tested any other charge. The valence-band top is the perfect cell's highest level, moved by r²SCAN's step from its k-point to the true top, and the gap of 2.3 eV is HSE06's by our DFT code.", "Only the nearest neighbours are listed, so longer bonds may be left out.", "The remaining notes are on the crystal's structure and ground state.", "r²SCAN puts Cu's and Ag's filled d levels too high, so such a compound's gap is typically 0.6 to 1.1 eV too narrow, and can close."], "caution": "Some of these results are doubtful; see the notes after them.", "structure": {"cell": {"a": 6.261, "b": 6.365, "c": 7.705, "alpha": 89.59, "beta": 89.63, "gamma": 89.48}, "sites": [["Ag", "1a", 0, 0, 0], ["Ag", "1a", 0.0079, 0.474, 0.7398], ["Ag", "1a", 0.4834, 0.2983, 0.4914], ["Cu", "1a", 0.0023, 0.4863, 0.2464], ["Cu", "1a", 0.4877, 0.8577, 0.7512], ["Cu", "1a", 0.494, 0.8416, 0.2468], ["P", "1a", 0.4944, 0.3482, 0.0019], ["P", "1a", 0.9805, 0.974, 0.4919], ["S", "1a", 0.313, 0.9351, 0.4967], ["S", "1a", 0.3624, 0.5026, 0.2161], ["S", "1a", 0.4001, 0.0326, 1.0012], ["S", "1a", 0.4005, 0.5022, 0.7772], ["S", "1a", 0.821, 0.363, 0.0141], ["S", "1a", 0.8521, 0.8471, 0.7159], ["S", "1a", 0.859, 0.8161, 0.278], ["S", "1a", 0.8894, 0.2846, 0.4752]], "relaxed_in": "r²SCAN", "starting_structure": "a calculated one from the Materials Project"}, "values": {"host_band_gap_eV": 2.33, "stable_charges": [0], "further_charges_may_be_stable": true, "transition_levels": []}, "ground_state": {"method": "r²SCAN", "program": "our DFT code", "energy_above_hull_meV_per_atom": 6, "magnetic_order": "none"}, "notes_on_the_results": {"notes": ["Charges from +2 to 0 were calculated, in a supercell of 64 atoms whose images lie 11.8 Å apart. There, at one mean-value k-point, away from Γ, VASP relaxed nine defect structures with PBEsol, and then, with r²SCAN, the best at each charge that the defect held. A relaxation stops, often at its first step in the second functional, once it is predicted to gain under 4 meV more in the first or 8 meV in the second, and that gain is counted. One that runs out of steps may have up to 50 meV left. The size correction (after Kumagai and Oba) uses a static permittivity of 9.3 to 9.9 by axis. Of three sites it is on the one that is lowest at a charge of +2, by 0.13 and 0.21 eV in PBEsol. Its other charges were started only there, and on another site its levels may differ. Of the eight sites that S has, only three were calculated.", "The defect seems to be neutral at every Fermi level, with no level found in the gap. No positive state was found to be stable in the gap. No negative state was found to be stable in the gap.", "Counting from the valence-band top, the study from r²SCAN's energies, in the same gap, has no level in the gap.", "At a charge of 0, one Ag atom nearby moves 1.4 Å towards the site, and then has 1 P at 2.48 Å, 1 S at 2.55 Å and 2 Ag at 3.08 to 3.24 Å.", "No run was made at a negative charge, since the search stops where PBEsol shows no level of the defect's own for more electrons, so such a state isn't ruled out.", "The study in r²SCAN has these doubts, which the hybrid hasn't tested. A separate search, for the crystal's doping limits, found this defect lower, with a formation energy at the valence-band top of 4.84 eV at a charge of −2, though perhaps on another site. So a stable charge or a level may be missing or wrong here."]}, "run_times": {"this_property": ["Our DFT code, r²SCAN single point (16 atoms, 36 k-points): 21 s on 4 vCPUs (AMD EPYC).", "Our DFT code, HSE06 single point with band energies (16 atoms, 54 k-points, bands at 4 k-points): 3.0 min on 32 vCPUs (AMD EPYC).", "Our DFT code, r²SCAN single point with band energies (16 atoms, 64 k-points, bands at 4 k-points): 13 s on 16 vCPUs (AMD EPYC).", "Our DFT code, r²SCAN DFPT Γ-point phonons, permittivity and Born charges with their ground state (16 atoms, 54 k-points, further k-points of its own for the field's response): 3.4 min on 16 vCPUs (AMD EPYC).", "pydefect, finite-size charge corrections, 6 runs: 2 to 3 s each on 4 vCPUs, summing to 15 s.", "Its runs, timed or not, include those on the perfect crystal, and the semilocal search for the defect's structures."]}}